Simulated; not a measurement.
{"formula": "C10H8O4", "space_group": "P-1", "property": "refractive index and optical absorption", "method": {"name": "r²SCAN+rVV10 by independent particles, moved to HSE06's gap, without excitons, local fields, phonons or spin–orbit coupling", "program": "dft", "known_error": "In our tests on three crystals of molecules or rare-gas atoms the refractive index was 6 to 9% too high, partly because their relaxed cells are denser than the measured ones."}, "notes": ["Local fields, which are strong in a molecule or a molecular ion, would lower the index most along its bonds, and can halve the birefringence, though they hardly changed a carbonate's.", "The onsets rest on HSE06's gap, which is too narrow in such crystals, and leave out excitons, which lower a real edge and so take back much of that error, or reverse it. In our two tests, that gap lay 0.3 and 0.4 eV above the measured edge of absorption.", "Coordinates of k are in the reciprocal axes of the conventional cell.", "The remaining notes are on the crystal's structure and ground state.", "In a crystal of molecules, the gap in r²SCAN+rVV10 was typically 35 to 45% narrower than by G₀W₀ in our tests."], "values": {"refractive_index_at_long_wavelengths": 1.92, "electronic_permittivity": 3.67, "refractive_index_at_589_nm": 2.04, "refractive_index_at_589_nm_by_polarisation": {"along a": 1.56, "nearly perpendicular to the ac plane": 1.98, "at 9° from c": 2.47}, "birefringence_at_long_wavelengths": 0.7, "birefringence_at_589_nm": 0.904, "abbe_number": null, "onset_of_direct_absorption_at_1_per_μm_eV": 3.04, "onset_above_band_gap_eV": 0.31, "onset_of_direct_absorption_at_10_per_μm_eV": 3.32, "direct_absorption_at_589_nm_per_μm": 0, "efficiency_of_an_ideal_solar_cell_0.5_μm_thick_by_direct_absorption_percent": 4.4}, "structure": {"cell": {"a": 6.603, "b": 7.027, "c": 9.458, "alpha": 68.36, "beta": 85.39, "gamma": 69.98}, "sites": [["C", "2i", 0.1115, 0.4576, 0.2271], ["C", "2i", 0.1929, 0.2178, 0.268], ["C", "2i", 0.1965, 0.1397, 0.5513], ["C", "2i", 0.2264, 0.0747, 0.4247], ["C", "2i", 0.2395, 0.1307, 0.1564], ["C", "2i", 0.2413, 0.9898, 0.6988], ["C", "2i", 0.2997, 0.8513, 0.4551], ["C", "2i", 0.3175, 0.7645, 0.7238], ["C", "2i", 0.3202, 0.9026, 0.191], ["C", "2i", 0.3421, 0.6975, 0.6012], ["H", "2i", 0.0574, 0.4871, 0.7451], ["H", "2i", 0.1241, 0.5429, 0.1063], ["H", "2i", 0.1413, 0.3109, 0.5348], ["H", "2i", 0.2008, 0.5069, 0.2916], ["H", "2i", 0.2235, 0.2331, 0.037], ["H", "2i", 0.2783, 0.9424, 0.9133], ["H", "2i", 0.3995, 0.5264, 0.6189], ["H", "2i", 0.4508, 0.4763, 0.8726], ["O", "2i", 0.2134, 0.0603, 0.8159], ["O", "2i", 0.3376, 0.7718, 0.3404], ["O", "2i", 0.3644, 0.6238, 0.8685], ["O", "2i", 0.3784, 0.8061, 0.1008]], "relaxed_in": "r²SCAN+rVV10", "starting_structure": "a measured one from the Crystallography Open Database"}, "ground_state": {"method": "r²SCAN+rVV10", "program": "dft", "energy_above_hull_meV_per_atom": 206, "magnetic_order": "none"}, "notes_on_the_results": {"notes": ["Every transition is moved up by 0.72 eV, which makes the least direct gap 2.73 eV, as in HSE06. That is also its band gap.", "The transition across r²SCAN+rVV10's least direct gap, at the zone-boundary point k = (0, 0, 0.5), is forbidden or nearly so: its Kane energy 2|p|²/m is under 0.01 eV. The first transition at that point whose mean Kane energy is 1 eV or more lies 0.56 eV higher.", "Direct absorption that is under 1 per μm, but can still matter in a thick piece, begins at the least direct gap of 2.73 eV.", "Some polarisation reaches 1 per μm at 2.91 eV, and at 3.42 eV all of them do, a spread of 0.51 eV. The first polarisation lies at 36° from a and the last at 15° from b, 89° apart.", "Up to 10 eV, the mean ε₂, smoothed by 0.1 eV, has 7 peaks, of which the lowest in energy and the most prominent are 7.9 at 3.5 eV, 3.7 at 4.3 eV, 3.7 at 6.0 eV and 1.3 at 7.0 eV.", "The mean index rises by 0.1305 from 656 to 486 nm, for an Abbe number of 8.0, which doesn't count, since the crystal absorbs at or near those wavelengths.", "Sunlight (AM1.5G) offers 3.7 mA/cm² above the band gap of 2.73 eV, of which a film 500 nm thick on a mirror, with no reflection at its front, absorbs 2.0. With only the radiative loss of a perfect absorber with that gap, a film's efficiency would be 4.4%.", "The remaining notes are on the crystal's structure and ground state.", "Its volume ends 6% smaller than in the measured structure from which it began. The calculation leaves out thermal and zero-point expansion."]}, "run_times": {"this_property": ["HSE06 single point with band energies (44 atoms, 24 k-points, bands at 4 k-points): 31 s on 16 vCPUs (Intel Xeon).", "r²SCAN+rVV10 single point with independent-particle optics (44 atoms, 60 k-points, 171 bands, k·p interpolation between the k-points): 62 s on 16 vCPUs (Intel Xeon).", "r²SCAN+rVV10 single point with independent-particle optics (44 atoms, 60 k-points, 1 k-point for the optics, 56 empty bands): 39 s on 16 vCPUs (Intel Xeon).", "Together these used 35 vCPU-minutes."]}}